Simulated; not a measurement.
{"formula": "Sr2Pt4In3Ga", "space_group": "P-4m2", "property": "plasma frequency and Fermi velocity", "method": {"name": "r²SCAN", "program": "The DFT code and BoltzTraP2 26.3.1", "known_error": "In our tests on 28 metals, its plasma frequencies missed the measured ones by 13% in the median and were mostly too high, most of all in the magnets Fe and FeSn, at 1.7 and 2.6 times the measured."}, "notes": ["BoltzTraP2 interpolated the bands from 105 irreducible k-points. The sums over the Fermi surface are at 300 K, without spin–orbit coupling. The plasma frequency is Drude's, unscreened. All electrons are taken to have one mean free path λ, which isn't calculated. Correlations that make electrons heavier are left out."], "structure": {"cell": {"a": 4.709, "c": 10.235}, "sites": [["Sr", "2g", 0, 0.5, 0.2412], ["Pt", "1a", 0, 0, 0], ["Pt", "1b", 0.5, 0.5, 0], ["Pt", "2g", 0, 0.5, 0.6159], ["In", "1c", 0.5, 0.5, 0.5], ["In", "2g", 0, 0.5, 0.8742], ["Ga", "1d", 0, 0, 0.5]], "relaxed_in": "r²SCAN", "starting_structure": "a calculated one from the Alexandria database"}, "values": {"plasma_frequency_eV": 4.47, "rms_fermi_velocity_1e5_m_per_s": 6.26, "resistivity_times_mean_free_path_1e-16_ohm_m2": 16.4, "lowest_plasma_frequency_eV": 3.07, "highest_plasma_frequency_eV": 5.02, "resistivity_times_mean_free_path_along_best_axis_1e-16_ohm_m2": 12.9, "resistivity_times_mean_free_path_along_worst_axis_1e-16_ohm_m2": 36.0}, "ground_state": {"method": "r²SCAN", "program": "dft", "energy_above_hull_meV_per_atom": 60, "magnetic_order": "none"}, "notes_on_the_results": {"notes": ["The plasma frequency is 5.02 eV in the ab plane and 3.07 along c, with a root mean square of 4.47. On their own k-mesh, these sums have 0.44 states per eV and atom at the Fermi level.", "The resistivity times λ is 12.9 × 10⁻¹⁶ Ω m² in the ab plane and 36.0 along c, with a harmonic mean of 16.4."]}, "run_times": {"this_property": ["r²SCAN single point with band energies (10 atoms, 196 k-points, bands at 40 k-points): 24 s on 4 vCPUs (AMD EPYC).", "r²SCAN single point with band energies, 2 runs (10 atoms, 196 k-points): 14 s (bands at 105 k-points) and 49 s (bands at 320 k-points) on 16 vCPUs (AMD EPYC).", "BoltzTraP2, band interpolation and Boltzmann transport, 2 runs (10 atoms, 10 bands): 5 s (105 irreducible k-points) and 7 s (40 irreducible k-points) on 4 vCPUs.", "Together these used 19 vCPU-minutes."]}}